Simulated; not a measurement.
{"formula": "Ti5RhZn4", "space_group": "P4/mmm", "property": "magnetic ground state among collinear orders", "method": {"name": "r²SCAN", "program": "dft", "known_error": "On metals with no moment on V to Ni or in an f shell in our tests, it told rightly whether a magnet has a net moment or is an antiferromagnet in 4 of 7, gave moments to 7 of 18 that have no magnetic order, and made weak magnets' moments several times too large. Its competing phases and elements may have used any of our builds. Put on one zero, their energies agreed within 0.13 meV per atom in nine of ten, but about one magnetic run in fifty ended in another state."}, "notes": ["The moments are spins alone, and a site's is that within a sphere whose radius is about 0.4 of its atom's shortest bond.", "A label such as Ti1 counts that element's sites, in the structure's order."], "caution": "Some of these results are doubtful; see the notes after them.", "structure": {"cell": {"a": 3.127, "c": 15.469}, "sites": [["Ti", "1a", 0, 0, 0], ["Ti", "2g", 0, 0, 0.2013], ["Ti", "2g", 0, 0, 0.4027], ["Rh", "1d", 0.5, 0.5, 0.5], ["Zn", "2h", 0.5, 0.5, 0.1004], ["Zn", "2h", 0.5, 0.5, 0.3018]], "relaxed_in": "r²SCAN", "starting_structure": "a calculated one from the Alexandria database"}, "values": {"magnetic_order": "antiferromagnetic", "kind_of_order_is_decided_in_this_method": false, "net_moment_μB_per_formula_unit": 0.0, "site_moments_μB": {"Ti1": [0.22, -0.22], "Ti2": [0.21, -0.21], "Ti3": [0.13, -0.13]}, "list_of_orders": [{"order": "the ground state's order (spins opposed in all of the Ti1–Ti2 pairs at 3.11 Å and all of the Ti2–Ti2 pairs at 9.24 Å)", "energy_meV_per_magnetic_atom": -0.6}, {"order": "parallel spins on Ti1 with Ti2 opposed (0.2 μB on only 1/3 of the Ti)", "energy_meV_per_magnetic_atom": 0}, {"order": "no moments", "energy_meV_per_magnetic_atom": 0.2}]}, "ground_state": {"method": "r²SCAN", "program": "dft", "energy_above_hull_meV_per_atom": 56}, "notes_on_the_results": {"notes": ["By their coarse meshes of k-points, the list's energies can be several meV off.", "The magnetic order is undecided, since the lowest states are too close to rank with confidence. The values are for one of them. Spins are opposed in all of the Ti3–Ti3 pairs at 3.01 Å and in all of the Ti1–Ti2 pairs at 3.11 Å. The spins form alternating (001) layers, 3.1 Å apart. DFT often gives a metal weak moments that the real one lacks, so this one's may not be real.", "This is the lowest state found from seven collinear starts. The list's distances and energies, per Ti, are from rougher runs with fewer k-points, on the structure relaxed from parallel spins. With the full k-points, and relaxed only where that promised a gain, this state lies 0.5 meV per Ti below the state with weak moments. Relaxing this order promised next to no gain, so its structure is the one to which the parallel start relaxed."]}}